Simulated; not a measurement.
{"material": "amorphous SiO₂/largely crystalline HfO₂ with an oxide layer of 50% La and 50% Mo", "family": "dipole layers between amorphous silica and largely crystalline hafnia", "design": {"dopant": "La", "codopant": "Mo", "share": 50}, "added_cations_1e14_per_cm2": {"La": 3.63, "Mo": 3.63}, "method": "Learned potentials made this structure. NEP89 quenched the two films, and PET-MAD relaxed them, and then, with every mass set to 25 u, melted the middle of the stack at 5000 K, held it at 3200 K for 4.5 ps, cooled it to 1400 K in 9 ps and then to 100 K, and relaxed it. r²SCAN at 500 eV (PAW, Γ point, dipole correction) then relaxed it for up to 12 steps, towards 0.12 eV/Å. Atoms tagged 0 stayed where the potentials put them, and those tagged 2 moved as one body. The undoped stacks' and crystalline oxides' values were calculated beforehand in the DFT code, with the same PAW files. A threshold shift is the vacuum step of a blank, which is the same stack with a layer of HfO₂, less this stack's.", "check_against_measurements": "This method missed its check: for six elements, differences between mean shifts were 0.32 V off, where 0.25 was allowed and predicting no change gives 0.44. That supports a large change's direction, and not its size. The other quantities are unchecked. No measured shift was compared for Mo.", "limits": "There is no silicon channel, gate metal or fixed charge, and the layer was put at the interface by hand. The potentials have no explicit long-range electrostatics. PET-MAD's energies favour large dipoles more than r²SCAN's do, so it probably exaggerates differences between layers. The slab's free faces can set its gap. The melt's height is fixed by an assumed volume for each oxide, which the added thickness mostly repeats.", "note": "This is one small glass. Its step scatters from glass to glass by 0.6 to 1.2 V, depending on the layer, so only the mean of many is a prediction. A state's shares are as the DFT code divides it among the atoms, and another division would give other shares.", "zero_of_the_shifts": "The blank only adds HfO₂ to HfO₂, which should shift nothing, yet its vacuum step lies 0.26 ± 0.05 V from that of the stack with no layer, for an unknown cause. So the zero of these shifts is unsure by about that much, and those from the blank were mostly more negative than the measured ones.", "threshold_shift_of_all_cells_V": {"mean": -0.446, "standard_error": 0.066, "cells": 127, "mean_from_the_stack_with_no_layer": -0.179}, "r2SCAN": {"vacuum_step_hafnia_less_silica_eV": -0.064, "slab_gap_eV": 2.684, "highest_filled_state_shares": {"O": 0.95, "Si": 0.0, "Hf": 0.04, "La": 0.0, "Mo": 0.0}, "lowest_empty_state_shares": {"O": 0.39, "Si": 0.0, "Hf": 0.03, "La": 0.03, "Mo": 0.56}, "threshold_shift_V": -0.39, "largest_force_left_eV_per_angstrom": 0.602, "dopants": {"La": {"effective_coordination_number": 5.29, "oxygen_bond_angstrom": 2.434, "share_of_its_oxygens_on_Si": 0.38, "share_of_its_oxygens_on_Hf": 0.43}, "Mo": {"effective_coordination_number": 4.04, "oxygen_bond_angstrom": 1.791, "share_of_its_oxygens_on_Si": 0.06, "share_of_its_oxygens_on_Hf": 0.47}}, "Si_O_Si_bridges": 45, "oxygens_on_one_Si": 6, "O_O_bonds": 0}, "structure_from_the_learned_potentials": {"cell_angstrom": [10.5, 10.5, 30.0], "elements": "O O Si Si Si O O O Si O O Si O O Si O Si O Si Si O O O O O Si O Si O O O O Si O Si Si O O Si O O O O Si O O O O O O Si O O Si O O O O O O Si O Si O Si Si O O O Si Si O O O O O O O Hf O O Hf O Hf O Hf Hf O Hf O Hf Hf O O Hf O O O Hf O O O O O O Hf O O Hf O O Hf O O Hf O Hf O Hf O Hf Hf Hf O Hf O Hf O O O Hf O O O O O O O O O Hf O O Hf La O O O Mo O O Mo Mo O O La O O O O O O La Mo O O O O O La", "tags": "11100011100110011011101000011110000000100010011110101111001111101011100022111121112122111221121122212221122111211111211112212211121212112211111211111111111111111111111111", "positions_angstrom": [[5.618, 8.094, 9.534], [9.495, 0.846, 10.434], [0.906, 6.301, 11.069], [5.177, 0.056, 6.744], [10.236, 8.836, 7.13], [8.065, 0.122, 8.443], [3.11, 3.429, 11.615], [3.321, 9.449, 9.225], [4.832, 9.16, 12.605], [1.141, 4.42, 7.523], [4.697, 5.555, 5.563], [1.606, 3.528, 12.237], [5.949, 9.435, 13.702], [2.021, 5.082, 5.159], [1.091, 3.98, 5.957], [1.824, 7.177, 12.074], [2.214, 7.923, 13.486], [6.965, 6.523, 6.707], [9.078, 10.078, 9.538], [4.755, 4.528, 9.29], [1.348, 6.353, 9.488], [5.476, 10.496, 8.307], [8.194, 6.789, 9.095], [4.266, 1.364, 6.345], [8.49, 2.088, 6.714], [3.159, 6.142, 5.689], [2.283, 10.496, 5.373], [4.914, 9.569, 9.554], [0.858, 4.759, 11.499], [1.357, 0.075, 10.433], [5.088, 5.687, 10.346], [9.384, 10.019, 6.334], [2.674, 8.983, 5.887], [4.204, 9.258, 6.464], [2.622, 1.268, 6.357], [8.585, 3.684, 6.37], [8.774, 4.814, 7.551], [2.877, 6.382, 7.276], [2.518, 0.353, 9.377], [6.706, 0.15, 6.138], [2.934, 7.616, 5.005], [1.292, 8.655, 6.719], [10.433, 10.278, 12.641], [8.154, 0.487, 6.865], [1.854, 2.555, 5.779], [8.397, 9.006, 10.541], [3.169, 4.502, 9.045], [7.609, 1.683, 17.384], [5.174, 2.038, 12.316], [9.471, 7.399, 6.937], [4.238, 2.45, 11.038], [7.084, 4.106, 5.78], [7.25, 6.862, 11.366], [0.275, 0.76, 11.427], [5.075, 9.948, 11.156], [5.022, 7.543, 12.162], [10.009, 3.853, 5.524], [5.543, 4.683, 7.927], [0.853, 8.506, 14.246], [9.9, 6.903, 11.164], [8.545, 7.408, 10.518], [5.244, 3.187, 10.016], [10.034, 9.48, 14.0], [2.164, 1.002, 7.917], [5.707, 7.065, 10.777], [2.068, 5.464, 8.34], [0.771, 2.198, 11.886], [3.54, 1.335, 10.143], [2.153, 9.985, 16.406], [8.352, 6.4, 7.569], [6.032, 5.204, 6.453], [10.206, 9.215, 8.71], [9.413, 3.339, 23.35], [1.907, 10.2, 22.731], [7.949, 6.782, 19.775], [2.342, 7.215, 19.083], [5.929, 7.612, 15.728], [6.532, 5.777, 17.429], [3.35, 8.6, 23.18], [2.914, 8.153, 21.27], [10.25, 5.14, 21.388], [8.876, 5.002, 19.78], [9.992, 8.684, 24.995], [5.973, 3.823, 22.186], [1.938, 1.605, 24.656], [3.119, 1.563, 22.993], [8.93, 8.569, 19.252], [5.106, 5.793, 22.117], [6.99, 3.644, 17.179], [4.167, 3.382, 23.146], [8.724, 1.421, 23.146], [0.498, 0.026, 20.965], [10.452, 8.399, 20.626], [6.848, 4.756, 23.891], [5.996, 10.486, 21.966], [7.775, 4.488, 21.432], [9.804, 7.034, 23.109], [7.25, 7.746, 24.921], [5.975, 6.62, 23.97], [9.446, 1.546, 21.24], [9.918, 10.175, 22.855], [1.542, 3.556, 22.857], [2.019, 8.651, 24.81], [6.796, 2.005, 22.534], [5.096, 6.651, 19.334], [0.664, 6.926, 24.57], [1.761, 6.815, 22.871], [1.693, 1.674, 21.318], [6.215, 7.478, 20.961], [2.561, 5.154, 21.022], [1.93, 5.031, 24.879], [5.061, 1.961, 19.449], [2.742, 5.2, 17.428], [10.152, 3.15, 19.353], [8.507, 1.708, 19.3], [6.742, 1.067, 20.025], [8.758, 5.243, 23.111], [4.239, 8.3, 17.578], [1.1, 3.506, 20.842], [7.087, 8.689, 17.968], [1.234, 6.847, 20.768], [3.061, 5.176, 23.171], [0.55, 3.388, 24.551], [4.413, 1.274, 21.21], [8.42, 8.543, 23.516], [9.934, 1.423, 24.838], [3.419, 8.951, 19.446], [5.193, 9.237, 20.359], [9.555, 0.0, 19.224], [7.417, 10.336, 23.514], [3.759, 5.02, 19.206], [9.954, 5.214, 24.891], [7.586, 9.067, 21.176], [5.434, 8.391, 22.733], [7.47, 6.881, 22.533], [7.548, 3.609, 19.112], [3.98, 6.767, 24.231], [4.346, 0.024, 23.418], [9.868, 8.053, 17.643], [1.85, 10.091, 19.552], [0.828, 4.133, 17.786], [3.733, 1.676, 15.542], [5.051, 3.433, 17.84], [0.726, 10.273, 24.444], [1.349, 7.528, 16.821], [9.679, 10.474, 15.215], [9.178, 4.24, 17.19], [9.279, 5.91, 14.106], [5.872, 7.454, 17.49], [2.772, 6.91, 14.619], [9.777, 3.104, 14.428], [6.293, 3.074, 13.407], [9.433, 4.543, 15.22], [4.962, 3.769, 20.367], [2.294, 3.482, 19.216], [7.152, 6.898, 13.832], [0.302, 5.678, 19.048], [7.493, 4.386, 15.299], [1.787, 3.769, 13.788], [0.641, 5.157, 15.99], [5.266, 4.444, 13.941], [6.811, 1.865, 14.605], [7.502, 10.337, 15.562], [2.771, 1.048, 16.82], [1.46, 2.286, 16.973], [7.533, 3.725, 12.478], [3.934, 0.723, 18.25], [3.263, 9.136, 13.101], [8.64, 8.624, 13.905], [3.193, 4.653, 15.15]]}, "structure_after_r2SCAN": {"cell_angstrom": [10.5, 10.5, 30.0], "elements": "O O Si Si Si O O O Si O O Si O O Si O Si O Si Si O O O O O Si O Si O O O O Si O Si Si O O Si O O O O Si O O O O O O Si O O Si O O O O O O Si O Si O Si Si O O O Si Si O O O O O O O Hf O O Hf O Hf O Hf Hf O Hf O Hf Hf O O Hf O O O Hf O O O O O O Hf O O Hf O O Hf O O Hf O Hf O Hf O Hf Hf Hf O Hf O Hf O O O Hf O O O O O O O O O Hf O O Hf La O O O Mo O O Mo Mo O O La O O O O O O La Mo O O O O O La", "tags": "11100011100110011011101000011110000000100010011110101111001111101011100022111121112122111221121122212221122111211111211112212211121212112211111211111111111111111111111111", "positions_angstrom": [[5.658, 8.136, 9.573], [9.492, 0.842, 10.421], [0.913, 6.301, 11.014], [5.177, 0.056, 6.744], [10.236, 8.836, 7.13], [8.065, 0.122, 8.443], [3.069, 3.407, 11.691], [3.328, 9.468, 9.222], [4.828, 9.297, 12.618], [1.141, 4.42, 7.523], [4.697, 5.555, 5.563], [1.528, 3.553, 12.214], [5.83, 9.854, 13.686], [2.021, 5.082, 5.159], [1.091, 3.98, 5.957], [1.88, 7.13, 12.002], [2.246, 7.878, 13.423], [6.965, 6.523, 6.707], [9.071, 10.066, 9.541], [4.762, 4.598, 9.318], [1.343, 6.395, 9.435], [5.476, 10.496, 8.307], [8.191, 6.805, 9.086], [4.266, 1.364, 6.345], [8.49, 2.088, 6.714], [3.159, 6.142, 5.689], [2.283, 10.496, 5.373], [4.92, 9.587, 9.561], [0.849, 4.734, 11.346], [1.38, 0.119, 10.427], [5.03, 5.787, 10.371], [9.384, 10.019, 6.334], [2.674, 8.983, 5.887], [4.204, 9.258, 6.464], [2.622, 1.268, 6.357], [8.585, 3.684, 6.37], [8.774, 4.814, 7.551], [2.877, 6.382, 7.276], [2.539, 0.378, 9.376], [6.706, 0.15, 6.138], [2.934, 7.616, 5.005], [1.292, 8.655, 6.719], [10.458, 10.214, 12.571], [8.154, 0.487, 6.865], [1.854, 2.555, 5.779], [8.383, 8.996, 10.537], [3.176, 4.526, 9.063], [7.768, 1.575, 17.221], [5.11, 2.001, 12.344], [9.471, 7.399, 6.937], [4.208, 2.48, 11.056], [7.084, 4.106, 5.78], [7.271, 6.792, 11.351], [0.272, 0.756, 11.416], [5.041, 10.022, 11.134], [5.163, 7.686, 12.24], [10.009, 3.853, 5.524], [5.543, 4.683, 7.927], [0.855, 8.404, 14.149], [9.924, 6.912, 11.127], [8.547, 7.398, 10.523], [5.238, 3.285, 10.112], [10.024, 9.366, 13.89], [2.164, 1.002, 7.917], [5.732, 7.123, 10.836], [2.068, 5.464, 8.34], [0.721, 2.196, 11.909], [3.554, 1.406, 10.086], [2.036, 9.955, 16.289], [8.352, 6.4, 7.569], [6.032, 5.204, 6.453], [10.206, 9.215, 8.71], [9.348, 3.382, 23.226], [1.842, 10.243, 22.607], [7.931, 6.778, 19.704], [2.312, 7.218, 18.976], [6.41, 8.012, 15.692], [5.857, 5.795, 17.047], [3.285, 8.643, 23.056], [2.843, 8.19, 21.143], [10.204, 5.187, 21.284], [8.821, 5.019, 19.678], [9.927, 8.726, 24.87], [5.89, 3.869, 22.024], [1.873, 1.648, 24.532], [3.054, 1.606, 22.869], [8.823, 8.603, 19.15], [5.023, 5.81, 22.002], [7.053, 3.425, 16.879], [4.102, 3.425, 23.022], [8.66, 1.463, 23.021], [0.412, 0.059, 20.852], [10.368, 8.434, 20.532], [6.784, 4.799, 23.766], [5.909, 10.591, 21.865], [7.725, 4.471, 21.283], [9.739, 7.076, 22.985], [7.186, 7.789, 24.797], [5.91, 6.663, 23.845], [9.356, 1.573, 21.116], [9.853, 10.218, 22.731], [1.478, 3.598, 22.732], [1.954, 8.694, 24.686], [6.734, 2.059, 22.425], [5.007, 6.824, 19.276], [0.6, 6.969, 24.446], [1.696, 6.858, 22.747], [1.598, 1.702, 21.206], [6.17, 7.602, 20.83], [2.487, 5.226, 20.924], [1.866, 5.073, 24.755], [4.937, 2.025, 19.273], [2.753, 5.2, 17.36], [10.121, 3.172, 19.269], [8.466, 1.74, 19.184], [6.641, 1.198, 19.84], [8.693, 5.286, 22.987], [4.127, 8.325, 17.325], [1.055, 3.539, 20.734], [6.904, 8.628, 18.17], [1.139, 6.892, 20.673], [2.997, 5.219, 23.046], [0.485, 3.431, 24.426], [4.356, 1.44, 21.127], [8.356, 8.586, 23.392], [9.869, 1.466, 24.714], [3.378, 8.988, 19.331], [5.075, 9.39, 20.294], [9.5, 0.02, 19.125], [7.353, 10.379, 23.39], [3.65, 5.251, 19.202], [9.889, 5.257, 24.767], [7.525, 9.149, 21.033], [5.37, 8.434, 22.608], [7.397, 6.93, 22.397], [7.566, 3.676, 18.8], [3.915, 6.809, 24.107], [4.281, 0.067, 23.294], [9.76, 8.014, 17.557], [1.799, 10.093, 19.469], [0.835, 4.117, 17.713], [3.632, 1.597, 15.328], [5.204, 3.084, 17.473], [0.661, 10.316, 24.32], [1.268, 7.527, 16.736], [9.648, 10.34, 15.104], [9.34, 4.059, 16.947], [9.459, 5.723, 13.811], [5.739, 7.545, 17.303], [2.838, 6.861, 14.531], [9.614, 2.883, 14.364], [6.204, 3.054, 13.412], [9.62, 4.436, 15.04], [4.948, 3.902, 20.095], [2.308, 3.513, 19.147], [7.309, 6.683, 13.881], [0.267, 5.687, 18.936], [7.666, 4.69, 15.278], [1.598, 3.915, 13.749], [0.736, 5.153, 15.888], [5.304, 4.529, 13.815], [6.652, 2.182, 14.917], [7.46, 10.298, 15.43], [2.721, 1.002, 16.657], [1.497, 2.319, 16.848], [7.536, 3.522, 12.492], [3.845, 0.663, 18.11], [3.251, 9.131, 13.063], [8.664, 8.49, 13.71], [3.166, 4.607, 15.144]]}, "run_times": ["melt and quench of 2 cells with the learned potential PET-MAD, 64 runs (170 atoms): 2,538 to 6,444 s each on 4 vCPUs (AMD EPYC, Intel Xeon).", "r²SCAN relaxation, 128 runs (170 atoms): 143 to 1,009 s each on 16 vCPUs (AMD EPYC, Intel Xeon).", "HSE06 single point, 4 runs (170 atoms): 505 to 1,265 s each on 16 vCPUs (AMD EPYC, Intel Xeon)."]}